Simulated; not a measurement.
{"formula": "Li4NiNbO6", "space_group": "C2", "property": "effective masses", "method": {"name": "r²SCAN+U without spin–orbit coupling or phonons, as the bare bands' conductivity masses, averaged over each edge's carriers at 300 K", "program": "The DFT code and BoltzTraP2 26.3.1"}, "notes": ["A carrier's mass is the harmonic mean over directions.", "The distance to the next band is the least at one k-point, among the states within 0.1 eV of the edge.", "The moments are held in their order, which a real crystal may have lost at 300 K. Another order, even of nearly the same energy, can halve or double a heavy mass.", "These masses can depend strongly on the U, and with the same U two codes differed by a quarter in one of our tests. Real carriers in such a crystal may hop as small polarons, which are left out.", "The remaining notes are on the crystal's structure and ground state.", "In our tests on oxides, the gap in r²SCAN with a U missed measured ones by 0.5 eV on average, and was about as often too wide as too narrow.", "r²SCAN+U can choose the wrong magnetic order, or give one to a crystal that really has none."], "caution": "Some of these results are doubtful; see the notes after them.", "structure": {"cell": {"a": 5.013, "b": 8.864, "c": 5.055, "beta": 107.94}, "sites": [["Li", "2a", 0, 0, 0], ["Li", "2a", 0, 0.3189, 0], ["Li", "2a", 0, 0.6837, 0], ["Li", "2b", 0, 0.1696, 0.5], ["Ni", "2b", 0, 0.8346, 0.5], ["Nb", "2b", 0, 0.5077, 0.5], ["O", "4c", 0.2399, 0.841, 0.2789], ["O", "4c", 0.2319, 0.6627, 0.7393], ["O", "4c", 0.2431, 0.4876, 0.2627]], "relaxed_in": "r²SCAN+U (U = 2.4 eV on Ni)", "starting_structure": "a calculated one from the Open Quantum Materials Database"}, "values": {"electron_mass_mₑ": 4.2, "electron_masses_by_direction_mₑ": {"along b": 2.9, "at 6° from the normal to the ab plane": 3.7, "at 6° from a": 10}, "electron_density_of_states_mass_mₑ": 4.4, "effective_density_of_conduction_states_at_300_K_per_cm3": 2.3e+20, "distance_to_the_next_conduction_band_of_its_spin_eV": 1.49, "hole_mass_mₑ": 3.0, "hole_masses_by_direction_mₑ": {"along b": 1.8, "at 18° from the normal to the ab plane": 2.4, "at 18° from a": 19}, "hole_density_of_states_mass_mₑ": 3.6, "effective_density_of_valence_states_at_300_K_per_cm3": 1.7e+20, "distance_to_the_next_valence_band_of_its_spin_eV": 0.69}, "ground_state": {"method": "r²SCAN+U", "program": "dft", "energy_above_hull_meV_per_atom": 39, "magnetic_order": "antiferromagnetic", "kind_of_order_is_decided_in_this_method": false}, "notes_on_the_results": {"notes": ["The gap of these bands, 0.81 eV, is well under HSE06's, 2.22, but HSE06 can overstate the gaps of such compounds, so either may be the nearer.", "The magnetic cell is twice as large as the crystal's primitive cell. That folds the bands, so the next band can be the same one, brought from another wavevector.", "The remaining notes are on the crystal's structure and ground state.", "The magnetic order is undecided, since the lowest states are too close to rank with confidence.", "The gap depends on the order: in r²SCAN+U and on the same k-points, another state, with a net moment of 1.0 μB per formula unit, has a gap that is 0.18 eV narrower."], "on_the_method": {"known_error": "We have no test on magnets or on bands as narrow as its electrons', whose masses depend strongly on the functional and the U, and whose real carriers often hop as small polarons."}}, "run_times": {"this_property": ["r²SCAN+U single point with band energies, 4 runs (24 atoms, 256 k-points, spin-polarised): from 55 s (bands at 78 k-points) to 2.5 min (bands at 320 k-points) on 16 vCPUs (Intel Xeon), summing to 7.0 min.", "BoltzTraP2, band interpolation and Boltzmann transport (24 atoms, 4 bands, 335 irreducible k-points): 4 s on 4 vCPUs (Intel Xeon).", "Together these used 1.9 vCPU-hours."]}}